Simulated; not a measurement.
{"material": "amorphous SiO₂/largely crystalline HfO₂ with an oxide layer of Mg, at 10.9×10¹⁴ cations/cm²", "family": "thinner and thicker dipole layers between amorphous silica and largely crystalline hafnia", "design": {"dopant": "Mg", "codopant": null, "share": 50, "cations": 12}, "added_cations_1e14_per_cm2": {"Mg": 10.88}, "method": "Learned potentials made this structure. NEP89 quenched the two films, and PET-MAD relaxed them, and then, with every mass set to 25 u, melted the middle of the stack at 5000 K, held it at 3200 K for 4.5 ps, cooled it to 1400 K in 9 ps and then to 100 K, and relaxed it. r²SCAN at 500 eV (PAW, Γ point, dipole correction) then relaxed it for up to 12 steps, towards 0.12 eV/Å. Atoms tagged 0 stayed where the potentials put them, and those tagged 2 moved as one body. The undoped stacks' and crystalline oxides' values were calculated beforehand in the DFT code, with the same PAW files. A threshold shift is the vacuum step of a blank, which is the same stack with a layer of HfO₂, less this stack's. The blank's layer has as many cations as this one. What HSE06 adds to the blank is taken from a blank with eight. No cell was tested for whether bonds still join the silica to the hafnia.", "check_against_measurements": "At this dose the method failed its check. With La, Al and Y, mean shifts from the blank were 0.37 V off, where predicting no shift gives 0.29, though the three came out in the measured order. From the stack with no layer, which wasn't the check's zero, they were 0.20 V off. The measured values were interpolated or scaled from other doses, and the other elements and quantities are unchecked at this one. Measured with Mg alone, in other stacks: −0.2 V (Ritzenthaler et al., ICICDT 2015) and −0.5 V (Sato et al., VLSI Symposium 2008), both at unknown doses.", "limits": "There is no silicon channel, gate metal or fixed charge, and the layer was put at the interface by hand. The potentials have no explicit long-range electrostatics. PET-MAD's energies favour large dipoles more than r²SCAN's do, so it probably exaggerates differences between layers. The slab's free faces can set its gap. The melt's height is fixed by an assumed volume for each oxide, which the added thickness mostly repeats.", "note": "This is one small glass. Its step scatters from glass to glass by 0.6 to 1.2 V, depending on the layer, so only the mean of many is a prediction. A state's shares are as the DFT code divides it among the atoms, and another division would give other shares.", "zero_of_the_shifts": "The blank only adds HfO₂ to HfO₂, which should shift nothing, yet its vacuum step lies 0.41 ± 0.05 V from that of the stack with no layer, for an unknown cause. So the zero of these shifts is unsure by about that much, and those from the blank were mostly more negative than the measured ones.", "threshold_shift_of_all_cells_V": {"mean": -0.498, "standard_error": 0.091, "cells": 128, "mean_from_the_stack_with_no_layer": -0.088}, "r2SCAN": {"vacuum_step_hafnia_less_silica_eV": -0.998, "slab_gap_eV": 4.478, "highest_filled_state_shares": {"Si": 0.01, "O": 0.96, "Hf": 0.02, "Mg": 0.01}, "lowest_empty_state_shares": {"Si": 0.0, "O": 0.4, "Hf": 0.6, "Mg": 0.0}, "threshold_shift_V": -0.048, "largest_force_left_eV_per_angstrom": 0.12, "dopants": {"Mg": {"effective_coordination_number": 4.32, "oxygen_bond_angstrom": 2.041, "share_of_its_oxygens_on_Si": 0.67, "share_of_its_oxygens_on_Hf": 0.5}}, "Si_O_Si_bridges": 35, "oxygens_on_one_Si": 26, "O_O_bonds": 0}, "structure_from_the_learned_potentials": {"cell_angstrom": [10.5, 10.5, 29.0], "elements": "Si O O Si Si Si Si O O Si Si O Si O O O O O O Si O O Si O O O O Si O Si O Si O O O O O O Si O O O Si O Si O Si Si O Si O Si Si O O Si O O O O O O O Si O Si O O O O O O O O O Hf Hf Hf O O O Hf O Hf O Hf O Hf Hf Hf O O O Hf O O Hf Hf O O Hf Hf O O O Hf O O Hf O O Hf O O O O O Hf Hf O O Hf O O Hf O O Hf Hf O O O O O O O O O O O Hf O O O Mg O O O Mg O Mg O Mg Mg O Mg O Mg O O Mg O Mg Mg Mg Mg O O", "tags": "000110000011010101110110011001011111011101001111100011011110010010101010121212222212222122112112112121211122111211212122112212222111211211211122111111111111111111111111", "positions_angstrom": [[0.76, 0.581, 5.984], [4.452, 4.374, 8.149], [8.65, 3.185, 6.872], [2.873, 1.587, 14.952], [9.697, 3.55, 10.502], [4.683, 7.5, 6.683], [5.706, 1.906, 6.076], [0.191, 9.733, 6.69], [2.17, 0.05, 5.331], [8.631, 1.666, 6.283], [7.793, 7.121, 10.765], [4.647, 8.366, 10.573], [9.533, 9.768, 7.833], [9.664, 4.655, 13.837], [4.379, 6.017, 6.07], [9.567, 1.924, 10.26], [1.183, 1.844, 6.909], [1.532, 1.351, 10.346], [8.498, 3.81, 11.638], [5.946, 9.378, 10.636], [5.341, 3.475, 5.811], [5.818, 10.266, 9.326], [8.671, 3.496, 13.284], [3.704, 10.429, 7.586], [3.813, 7.754, 8.039], [6.044, 10.194, 12.034], [0.576, 3.945, 11.25], [9.352, 4.511, 7.476], [2.787, 3.875, 6.173], [2.536, 6.022, 16.329], [4.206, 8.718, 5.692], [10.139, 10.383, 16.614], [9.345, 7.014, 11.154], [9.304, 2.063, 13.673], [7.391, 8.696, 10.607], [7.143, 3.491, 13.814], [7.197, 1.58, 5.533], [0.956, 10.255, 17.529], [4.577, 4.442, 9.768], [6.897, 6.414, 11.899], [8.646, 0.603, 7.526], [3.294, 3.704, 10.666], [1.56, 3.396, 7.12], [2.054, 3.38, 8.665], [3.564, 7.466, 9.665], [1.115, 5.275, 16.064], [1.98, 6.864, 13.543], [2.594, 2.44, 9.87], [2.029, 7.424, 10.182], [7.62, 7.162, 7.832], [9.89, 1.242, 5.29], [4.726, 0.668, 8.616], [6.669, 9.437, 13.351], [4.16, 2.52, 14.65], [8.622, 8.436, 7.828], [0.061, 0.652, 10.428], [7.258, 6.617, 9.298], [3.894, 1.511, 9.664], [8.175, 5.581, 18.391], [9.582, 4.357, 9.072], [0.354, 4.46, 6.841], [10.268, 9.996, 9.281], [4.675, 0.869, 5.356], [4.265, 4.461, 6.525], [10.032, 9.871, 15.052], [3.661, 10.243, 5.961], [4.06, 5.968, 10.168], [8.454, 5.859, 7.247], [2.041, 5.322, 13.076], [5.608, 1.663, 7.693], [5.923, 3.949, 10.342], [6.298, 7.531, 6.944], [10.12, 5.153, 20.15], [6.581, 1.635, 23.708], [7.283, 0.228, 18.977], [5.143, 1.634, 22.182], [5.23, 4.153, 14.934], [10.398, 5.129, 22.178], [6.255, 10.383, 21.895], [9.026, 5.128, 23.646], [3.729, 6.889, 21.702], [10.393, 1.634, 22.179], [2.378, 1.431, 19.298], [5.14, 8.635, 22.187], [3.727, 10.387, 21.699], [7.728, 10.382, 23.28], [8.987, 3.374, 21.694], [3.845, 7.036, 19.458], [7.731, 6.882, 23.28], [7.731, 3.379, 23.278], [4.997, 8.715, 20.051], [4.589, 5.129, 19.971], [3.769, 8.639, 23.66], [9.754, 5.521, 16.706], [5.472, 8.463, 13.845], [8.981, 6.884, 21.695], [3.57, 10.398, 19.594], [9.118, 3.543, 19.488], [1.329, 8.634, 23.707], [2.432, 7.241, 15.147], [2.478, 6.884, 23.284], [3.51, 3.284, 19.557], [6.264, 3.382, 21.886], [9.942, 3.694, 17.665], [4.86, 1.61, 20.08], [6.132, 1.716, 18.351], [1.014, 3.382, 21.887], [6.586, 5.13, 23.707], [0.967, 2.144, 17.893], [9.715, 1.434, 16.604], [6.499, 1.704, 16.437], [2.48, 3.382, 23.281], [10.307, 8.649, 20.012], [2.173, 2.013, 16.357], [1.007, 6.884, 21.894], [5.467, 6.935, 18.265], [1.005, 10.385, 21.893], [6.357, 8.942, 18.457], [2.476, 10.385, 23.284], [9.021, 8.634, 23.65], [7.724, 8.191, 19.594], [6.192, 5.004, 18.133], [3.771, 1.634, 23.656], [3.736, 3.38, 21.698], [8.239, 8.677, 15.497], [6.256, 6.885, 21.896], [1.334, 5.131, 23.707], [10.392, 8.634, 22.18], [5.147, 5.131, 22.183], [10.358, 6.961, 17.877], [5.061, 5.129, 13.286], [2.658, 6.748, 17.792], [8.977, 10.384, 21.693], [4.818, 3.367, 18.047], [7.186, 3.304, 19.088], [6.581, 8.633, 23.71], [2.578, 8.683, 19.507], [6.605, 4.779, 16.286], [1.328, 1.637, 23.708], [6.499, 8.838, 16.466], [9.22, 6.953, 19.589], [1.687, 1.81, 13.819], [3.775, 5.133, 23.652], [9.021, 1.629, 23.652], [3.626, 8.782, 14.363], [3.549, 0.07, 15.032], [1.884, 3.79, 18.68], [4.812, 10.461, 17.956], [8.054, 1.65, 15.268], [0.563, 7.514, 13.14], [0.111, 0.587, 13.555], [9.01, 9.407, 17.277], [5.024, 6.933, 12.594], [9.247, 6.694, 13.276], [3.17, 7.676, 12.815], [1.058, 8.444, 18.385], [7.053, 0.01, 14.52], [5.445, 0.126, 15.846], [10.032, 1.745, 19.716], [8.88, 6.813, 15.378], [0.41, 8.262, 11.261], [0.067, 10.25, 11.764], [0.977, 3.716, 13.373], [6.488, 4.465, 12.059], [2.054, 5.309, 11.072], [9.024, 10.21, 19.675], [3.835, 5.16, 15.984], [8.035, 8.522, 13.407]]}, "structure_after_r2SCAN": {"cell_angstrom": [10.5, 10.5, 29.0], "elements": "Si O O Si Si Si Si O O Si Si O Si O O O O O O Si O O Si O O O O Si O Si O Si O O O O O O Si O O O Si O Si O Si Si O Si O Si Si O O Si O O O O O O O Si O Si O O O O O O O O O Hf Hf Hf O O O Hf O Hf O Hf O Hf Hf Hf O O O Hf O O Hf Hf O O Hf Hf O O O Hf O O Hf O O Hf O O O O O Hf Hf O O Hf O O Hf O O Hf Hf O O O O O O O O O O O Hf O O O Mg O O O Mg O Mg O Mg Mg O Mg O Mg O O Mg O Mg Mg Mg Mg O O", "tags": "000110000011010101110110011001011111011101001111100011011110010010101010121212222212222122112112112121211122111211212122112212222111211211211122111111111111111111111111", "positions_angstrom": [[0.76, 0.581, 5.984], [4.452, 4.374, 8.149], [8.65, 3.185, 6.872], [2.866, 1.831, 14.89], [9.711, 3.62, 10.516], [4.683, 7.5, 6.683], [5.706, 1.906, 6.076], [0.191, 9.733, 6.69], [2.17, 0.05, 5.331], [8.631, 1.666, 6.283], [7.827, 7.209, 10.762], [4.709, 8.36, 10.559], [9.533, 9.768, 7.833], [9.667, 4.971, 13.778], [4.379, 6.017, 6.07], [9.561, 1.993, 10.294], [1.183, 1.844, 6.909], [1.533, 1.379, 10.316], [8.503, 3.988, 11.596], [5.971, 9.422, 10.58], [5.341, 3.475, 5.811], [5.824, 10.211, 9.219], [8.728, 3.774, 13.238], [3.704, 10.429, 7.586], [3.813, 7.754, 8.039], [6.034, 10.363, 11.892], [0.591, 4.029, 11.252], [9.352, 4.511, 7.476], [2.787, 3.875, 6.173], [2.553, 6.332, 16.298], [4.206, 8.718, 5.692], [10.071, 10.813, 16.558], [9.381, 7.137, 11.14], [9.437, 2.374, 13.6], [7.428, 8.778, 10.572], [7.224, 3.687, 13.836], [7.197, 1.58, 5.533], [0.875, 10.731, 17.499], [4.559, 4.485, 9.767], [6.944, 6.553, 11.939], [8.646, 0.603, 7.526], [3.306, 3.716, 10.669], [1.56, 3.396, 7.12], [2.054, 3.38, 8.665], [3.566, 7.521, 9.664], [1.112, 5.625, 16.028], [2.009, 7.073, 13.502], [2.616, 2.456, 9.872], [2.036, 7.557, 10.177], [7.62, 7.162, 7.832], [9.89, 1.242, 5.29], [4.726, 0.668, 8.616], [6.663, 9.733, 13.27], [4.206, 2.707, 14.642], [8.622, 8.436, 7.828], [0.049, 0.717, 10.415], [7.282, 6.652, 9.318], [3.914, 1.51, 9.682], [8.204, 6.05, 18.33], [9.582, 4.357, 9.072], [0.354, 4.46, 6.841], [10.258, 10.046, 9.28], [4.675, 0.869, 5.356], [4.265, 4.461, 6.525], [10.017, 10.224, 15.018], [3.661, 10.243, 5.961], [3.964, 5.988, 10.136], [8.454, 5.859, 7.247], [2.043, 5.519, 13.057], [5.608, 1.663, 7.693], [5.925, 4.084, 10.364], [6.298, 7.531, 6.944], [10.147, 5.642, 20.052], [6.6, 2.139, 23.607], [7.325, 0.741, 18.881], [5.162, 2.138, 22.081], [5.254, 4.36, 15.007], [10.418, 5.633, 22.077], [6.274, 10.886, 21.794], [9.045, 5.632, 23.545], [3.749, 7.393, 21.602], [10.412, 2.137, 22.078], [2.403, 1.904, 19.195], [5.16, 9.139, 22.087], [3.747, 10.891, 21.599], [7.748, 10.886, 23.179], [9.007, 3.877, 21.594], [3.896, 7.522, 19.35], [7.75, 7.385, 23.179], [7.751, 3.882, 23.177], [5.039, 9.224, 19.951], [4.633, 5.61, 19.863], [3.789, 9.143, 23.559], [9.772, 5.944, 16.669], [5.504, 8.725, 13.786], [9.0, 7.387, 21.595], [3.608, 10.883, 19.494], [9.126, 4.025, 19.419], [1.348, 9.138, 23.606], [2.464, 7.513, 15.092], [2.498, 7.387, 23.184], [3.535, 3.76, 19.444], [6.283, 3.886, 21.786], [9.939, 4.11, 17.597], [4.89, 2.108, 19.972], [6.154, 2.196, 18.238], [1.034, 3.885, 21.786], [6.606, 5.633, 23.607], [0.961, 2.582, 17.803], [9.636, 1.854, 16.505], [6.459, 2.195, 16.296], [2.499, 3.885, 23.18], [10.346, 9.134, 19.918], [2.141, 2.356, 16.248], [1.027, 7.387, 21.793], [5.515, 7.428, 18.174], [1.025, 10.888, 21.793], [6.408, 9.446, 18.363], [2.495, 10.888, 23.183], [9.041, 9.137, 23.55], [7.752, 8.68, 19.511], [6.222, 5.482, 18.064], [3.79, 2.138, 23.555], [3.756, 3.884, 21.598], [8.235, 9.049, 15.421], [6.275, 7.388, 21.796], [1.354, 5.635, 23.606], [10.412, 9.138, 22.079], [5.167, 5.635, 22.082], [10.398, 7.418, 17.786], [5.093, 5.302, 13.341], [2.712, 7.104, 17.729], [8.997, 10.888, 21.592], [4.841, 3.839, 17.933], [7.202, 3.779, 19.004], [6.601, 9.136, 23.609], [2.635, 9.167, 19.344], [6.642, 5.2, 16.234], [1.348, 2.141, 23.608], [6.49, 9.3, 16.371], [9.25, 7.448, 19.496], [1.732, 2.023, 13.72], [3.794, 5.636, 23.551], [9.041, 2.132, 23.552], [3.654, 9.021, 14.318], [3.5, 0.304, 15.006], [1.927, 4.243, 18.524], [4.856, 10.959, 17.858], [8.016, 2.038, 15.129], [0.592, 7.732, 13.126], [0.144, 0.822, 13.482], [8.954, 9.818, 17.218], [5.08, 7.113, 12.65], [9.252, 6.967, 13.271], [3.215, 7.865, 12.777], [1.077, 8.915, 18.289], [7.008, 0.379, 14.379], [5.414, 0.578, 15.741], [10.066, 2.235, 19.646], [8.868, 7.188, 15.33], [0.436, 8.39, 11.23], [0.068, 10.354, 11.767], [0.963, 3.909, 13.371], [6.47, 4.608, 12.083], [2.079, 5.391, 11.069], [9.06, 10.703, 19.583], [3.826, 5.434, 15.939], [8.054, 8.859, 13.341]]}, "run_times": ["melt and quench of 2 cells with the learned potential PET-MAD, 64 runs (168 atoms): 2,048 to 5,435 s each on 4 vCPUs (AMD EPYC, Intel Xeon).", "r²SCAN relaxation, 128 runs (168 atoms): 111 to 1,016 s each on 16 vCPUs (AMD EPYC, Intel Xeon).", "HSE06 single point, 4 runs (168 atoms): 385 to 671 s each on 16 vCPUs (AMD EPYC, Intel Xeon)."]}